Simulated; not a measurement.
{"formula": "ZnNiPdO4", "space_group": "Imma", "property": "orbital make-up of the electronic states", "method": {"name": "r²SCAN+U (U = 2.4 eV on Ni), with Löwdin's projections of the states", "program": "our DFT code", "known_error": "In our tests on eleven compounds of Cr to Ni, VASP's U, which acts on other orbitals than our DFT code's, gave the d states 1 to 9 points more of the valence edge, in one made the lowest empty state another band's, and moved the d states' centre up by up to 0.4 eV and the anion's p down by up to 0.6 in the five where those were compared, while another choice of orbitals often changes a share by 10 to 60% of itself."}, "notes": ["Our DFT code projects the states on free atoms' orbitals, made orthogonal by Löwdin's method, and our own script averages over energy, so counts and shares are approximate.", "A shell's centre is the mean energy of the middle 80% of its filled states, over all its element's atoms, and its marks are the means around their 10% and 90% points. Its count includes its share of the bonds, so a formally empty shell has one too.", "What a shell has below the lowest energy that is counted, as in the 2s bands of N, O and F, is left out, so its count can be short.", "In our tests against measurement (in arXiv:1505.05245 and arXiv:2007.11150), r²SCAN put the d states of Zn and Cd 1.6 to 3.2 eV too high.", "Energies are from the valence-band top, and states are counted down to −12 eV, or −17 for Zn 3d. A shell may have gaps between its marks, so its centre is a mean and needn't be a level. Weight in a distant band can pull a mark far out, and the centre too.", "The U lowers the filled states of the shell that it acts on and raises the empty ones, so these figures depend on its size.", "The shares of the highest filled and the lowest empty state are means over any states that are degenerate with them. Those within 0.3 eV can differ, since a flatter band nearby can outweigh that state.", "The rest of the states lies in shells that aren't named, such as most elements' outer s, or in no orbital, as between the atoms. Most metals' empty p shells aren't projected on, so their neighbours' counts and shares take in part of that weight.", "The remaining notes are on the crystal's structure and ground state.", "In our tests on oxides of divalent Mn or Ni, the gap in r²SCAN with a U was mostly too narrow, by up to 1.8 eV.", "r²SCAN+U can choose the wrong magnetic order, or give one to a crystal that really has none."], "caution": "The crystal's structure or ground state is in some doubt; see the notes after the results.", "structure": {"cell": {"a": 5.866, "b": 6.037, "c": 8.52}, "sites": [["Zn", "4e", 0, 0.25, 0.6442], ["Ni", "4c", 0.25, 0.25, 0.25], ["Pd", "4a", 0, 0, 0], ["O", "8h", 0, 0.0194, 0.2348], ["O", "8i", 0.2287, 0.25, 0.0036]], "relaxed_in": "r²SCAN+U (U = 2.4 eV on Ni)", "starting_structure": "a calculated one from the Alexandria database"}, "values": {"filled_shells": {"Zn 3d": {"electrons_per_atom": 9.9, "centre_eV": -5.74, "lower_mark_eV": -6.9, "upper_mark_eV": -3.8}, "Ni 3d": {"electrons_per_atom": 8.2, "centre_eV": -2.96, "lower_mark_eV": -5.8, "upper_mark_eV": -1.3}, "Pd 4d": {"electrons_per_atom": 7.9, "centre_eV": -4.72, "lower_mark_eV": -7.3, "upper_mark_eV": -1.9}, "O 2p": {"electrons_per_atom": 5.1, "centre_eV": -4.22, "lower_mark_eV": -7.1, "upper_mark_eV": -1.5}}, "shares_within_0.3_eV_of_the_valence_band_top_percent": {"O 2p": 69, "Ni 3d": 23, "Pd 4d": 5, "Zn 3d": 1, "the rest": 2}, "shares_within_0.3_eV_of_the_conduction_band_bottom_percent": {"Pd 4d": 46, "O 2p": 38, "Ni 3d": 1, "Zn 3d": 1, "the rest": 13}, "shares_of_the_highest_filled_state_percent": {"O 2p": 71, "Ni 3d": 23, "Pd 4d": 4, "Zn 3d": 1, "the rest": 1}, "shares_of_the_lowest_empty_state_percent": {"Pd 4d": 48, "O 2p": 26, "Zn 3d": 1, "the rest": 25}}, "ground_state": {"method": "r²SCAN+U", "program": "our DFT code", "energy_above_hull_meV_per_atom": 0, "magnetic_order": "antiferromagnetic"}, "notes_on_the_results": {"notes": ["The remaining notes are on the crystal's structure and ground state.", "The electrons with a U may settle in several states, and this is the lowest that a search found in this cell."]}, "run_times": {"this_property": ["Our DFT code, r²SCAN+U single point with density of states (28 atoms, 100 k-points, 630-point k-mesh for the density of states, spin-polarised): 2.1 min on 16 vCPUs (AMD EPYC)."]}}